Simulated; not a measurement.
{"formula": "Mn5As", "space_group": "C2/m", "property": "electric field gradients and quadrupole couplings", "method": {"name": "r²SCAN", "program": "dft", "known_error": "In our tests on 74 crystals, none a known magnet or with a U, 83 quadrupole couplings lay typically 10% from the measured ones, but small ones can be far off, and in four salts with nearly degenerate d orbitals Fe's Mössbauer splittings were mostly 1.6 to 3 times too large."}, "notes": ["The gradients are for atoms at rest. Vzz is the tensor's principal value of largest size. A coupling is the size of eQVzz/h, for the isotope's tabulated quadrupole moment Q (Stone, IAEA, INDC(NDS)-0833, 2021). A site's number counts its element's sites in the structure's order.", "The gradients are those of the magnetic state, whose order, uneven filling of the orbitals or slight distortion can give a site a gradient or an asymmetry that the structure's symmetry forbids. Where it makes a site's atoms differ, the largest is given. An NQR line leaves out the hyperfine field of that order, which would split it.", "The remaining notes are on the crystal's structure and ground state.", "r²SCAN can give a metal moments that are too large, or that the real one lacks, and can choose the wrong order.", "r²SCAN's large moments on Mn made several metals' volumes over 5% too large in our tests."], "caution": "Some of these results are doubtful; see the notes after them.", "values": {"sites": {"Mn1": {"Vzz_1e21_V_per_m2": 6.83, "asymmetry": 0.27, "isotope": "55Mn", "quadrupole_coupling_size_MHz": 54.5, "highest_NQR_line_MHz": 16.1}, "Mn2": {"Vzz_1e21_V_per_m2": -4.35, "asymmetry": 0.16, "isotope": "55Mn", "quadrupole_coupling_size_MHz": 34.7, "highest_NQR_line_MHz": 10.4}, "Mn3": {"Vzz_1e21_V_per_m2": 4.44, "asymmetry": 0.01, "isotope": "55Mn", "quadrupole_coupling_size_MHz": 35.4, "highest_NQR_line_MHz": 10.6}, "As": {"Vzz_1e21_V_per_m2": 5.08, "asymmetry": 0.94, "Vzz_axis": "at 59° to its shortest bond (to Mn)", "isotope": "75As", "quadrupole_coupling_size_MHz": 38.2, "highest_NQR_line_MHz": 21.7}}}, "structure": {"cell": {"a": 8.767, "b": 3.745, "c": 5.603, "beta": 111.44}, "sites": [["Mn", "2a", 0, 0, 0], ["Mn", "4i", 0.3384, 0, 0.1571], ["Mn", "4i", 0.3285, 0, 0.6606], ["As", "2c", 0, 0, 0.5]], "relaxed_in": "r²SCAN", "starting_structure": "a calculated one from the Alexandria database"}, "ground_state": {"method": "r²SCAN", "program": "dft", "energy_above_hull_meV_per_atom": 81, "magnetic_order": "antiferromagnetic"}, "notes_on_the_results": {"notes": ["By Löwdin's projections, As's p orbital along the axis of Vzz holds 1.36 electrons, and the two across it 1.42 each on average. These counts move charge from anions to cations, so they compare only between sites with like neighbours, and to about 0.03 electron. In our tests an imbalance of under 0.2 electron followed the gradient poorly.", "At Mn1, Mn2 and Mn3, a coarser mesh of k-points may change the gradient by up to a quarter, or by 0.04 × 10²¹ V/m² where it is small.", "Where the asymmetry is near 1, Vzz's sign and axis say little."]}, "run_times": {"this_property": ["r²SCAN single point with electric field gradients, 2 runs (12 atoms, spin-polarised): 76 s (486 k-points) and 3.9 min (1,080 k-points) on 16 vCPUs (Intel Xeon).", "r²SCAN single point (12 atoms, 486 k-points, spin-polarised): 1.9 min on 16 vCPUs (Intel Xeon).", "Together these used 1.9 vCPU-hours."]}}